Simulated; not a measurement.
{"formula": "Cs2NaErCl6", "space_group": "Fm-3m", "property": "Seebeck coefficient against doping and temperature", "of": {"carriers": "electrons"}, "method": {"name": "Boltzmann equation at a constant relaxation time, on r²SCAN's bands with spin–orbit coupling and without rVV10", "program": "VASP 6.6.1 and BoltzTraP2 26.3.1", "known_error": "In our only tests with gaps over 1 eV in r²SCAN, on three oxides and TiCoSb, whose gaps reach 2.2 eV, it fell short of all 14 measured coefficients, typically by a third."}, "notes": ["The bands are VASP's, with its own PAW files, since our DFT code can't give spin–orbit coupling with the PAW files that we made to hold 4f in the core. So their gap without the coupling can differ from the ground state's.", "BoltzTraP2 interpolated the bands from 29 k-points that symmetry leaves distinct, and misses further points near the edges by about 1 meV.", "Each mass is that of one parabolic band with as many electrons and the same conductivity or Seebeck coefficient.", "While one sign of carrier conducts, the coefficient depends on how the relaxation time changes with energy, and not on its length. The second set of values has scattering in proportion to the density of states, which in doped crystals missed measurements by more, nearly always falling short, and sometimes had the wrong sign.", "Doping only moves the Fermi level in the static crystal's bands, which is crude at 10²¹ per cm³. Phonon drag and polarons are left out, and whether the crystal can be so doped or so heated isn't calculated.", "The remaining notes are on the crystal's structure and ground state.", "Er is calculated as trivalent, with its 4f electrons held in the core, so their moment and levels are left out. Its PAW file is pslibrary's, regenerated with an added f projector that was set by agreement with VASP.", "The gap in r²SCAN+rVV10 is usually too narrow, but the 4f levels that are left out, above all Pr's and Tb's, can really lie inside a wide gap, and make the real one narrower still."], "caution": "Some of these results are doubtful; see the notes after them.", "values": {"net_doping_per_cm3": [1e+18, 1e+19, 1e+20, 1e+21], "seebeck_coefficient_microvolt_per_K": {"300 K": [-612, -414, -226, -88], "600 K": [-718, -520, -325, -148], "900 K": [-770, -572, -375, -185]}, "seebeck_coefficient_with_scattering_by_density_of_states_microvolt_per_K": {"300 K": [-540, -344, -159, -26], "600 K": [-640, -442, -248, -77], "900 K": [-702, -504, -307, -124]}, "conductivity_over_relaxation_time_1e18_per_ohm_m_s": {"300 K": [0.017, 0.17, 1.7, 14], "600 K": [0.013, 0.13, 1.3, 11], "900 K": [0.01, 0.1, 1.0, 9.0]}, "fermi_level_above_the_conduction_band_bottom_eV": {"300 K": [-0.12, -0.06, 0.01, 0.12], "600 K": [-0.3, -0.18, -0.06, 0.08], "900 K": [-0.52, -0.34, -0.16, 0.04]}, "conductivity_mass_in_electron_masses": {"300 K": [1.6, 1.6, 1.7, 2.1], "600 K": [2.1, 2.1, 2.1, 2.5], "900 K": [2.7, 2.7, 2.8, 3.1]}, "seebeck_mass_in_electron_masses": {"300 K": [2.5, 2.5, 2.6, 3.1], "600 K": [2.9, 2.9, 2.9, 3.0], "900 K": [2.8, 2.8, 2.8, 2.8]}, "highest_power_factor_over_relaxation_time_1e10_W_per_m_K2_s": {"300 K": 11, "600 K": 25, "900 K": 31}, "doping_at_that_power_factor_per_cm3": {"300 K": 6e+20, "600 K": 8e+20, "900 K": 1e+21}, "seebeck_coefficient_at_that_power_factor_microvolt_per_K": {"300 K": -114, "600 K": -161, "900 K": -185}, "gap_of_these_bands_eV": 5.77}, "structure": {"cell": {"a": 10.59}, "sites": [["Cs", "8c", 0.25, 0.25, 0.25], ["Na", "4a", 0, 0, 0], ["Er", "4b", 0.5, 0.5, 0.5], ["Cl", "24e", 0.2555, 0, 0]], "relaxed_in": "r²SCAN+rVV10", "starting_structure": "a calculated one from the Materials Project"}, "ground_state": {"method": "r²SCAN+rVV10", "program": "our DFT code", "energy_above_hull_meV_per_atom": 0, "magnetic_order_without_4f_moments": "none"}, "notes_on_the_results": {"notes": ["The bands have a gap of 5.77 eV, against a gap of 5.86 eV without spin–orbit coupling. The 4f electrons of Er are held in the core. That leaves out their moments, which would scatter the carriers, and their levels, which may lie in the gap and trap them.", "Within 0.3 eV of their bottom, the conduction bands have minima at Γ (one valley, shared by 2 bands) and at Γ (one valley, 0.16 eV higher).", "The highest power factor is sought among the dopings of 10¹⁷ to 10²¹ per cm³ that give the coefficient the carriers' own sign, and leave the Fermi level within 0.5 eV of the gap. At 900 K it is still rising at one of those limits."]}, "run_times": {"this_property": ["VASP, r²SCAN single point, 2 runs (10 atoms): 75 s (16 k-points, light settings) and 3.7 min (4×4×4 k-mesh) on 4 vCPUs (AMD EPYC).", "VASP, r²SCAN single point with band energies (10 atoms, 3×3×3 k-mesh, bands at 22 k-points): 2.9 min on 16 vCPUs (AMD EPYC).", "VASP, r²SCAN+SOC single point with band energies, 2 runs (10 atoms, 3×3×3 k-mesh): 9.2 min (bands at 10 k-points) and 15 min (bands at 39 k-points) on 16 vCPUs.", "BoltzTraP2, band interpolation and Boltzmann transport (10 atoms, 16 bands, 29 irreducible k-points): 5 s on 4 vCPUs (AMD EPYC).", "BoltzTraP2, band interpolation and search for valleys (10 atoms, 16 bands, 29 irreducible k-points): 2 s on 4 vCPUs (AMD EPYC).", "Together these used 7.5 vCPU-hours."]}}